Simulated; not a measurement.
{"formula": "ZrTi2O6", "space_group": "Cm", "property": "electronic permittivity and Born charges", "method": {"name": "HSE06 perturbation theory, with the ions held, on the structure from r²SCAN", "program": "dft", "known_error": "In our tests of HSE06 on 19 crystals without moments, the electronic permittivity was typically 2% from the measured one, and at worst 35% too low."}, "notes": ["The indices and the reflectance, at normal incidence, hold well below the gap and above the vibrations, and the polarisability is by Clausius and Mossotti's relation. A single permittivity is a mean over directions, and the single index and the reflectance follow from the mean electronic permittivity. The principal indices are listed lowest first, and the birefringence is their spread.", "Tensors have x along a and y in the plane of a and b, and a Born tensor is that of the atom at its site's listed position, with a row for each direction of the field. An element's sites are numbered in the structure's order.", "The structure's stability wasn't tested in HSE06.", "The remaining notes are on the crystal's structure and ground state.", "In a wide-gap oxide of Ti, V, Nb, Ta, Mo or W, the gap in r²SCAN is typically 0 to 15% below the measured edge of absorption, by our tests."], "values": {"electronic_permittivity": 4.9, "refractive_index": 2.21, "principal_refractive_indices": [2.151, 2.241, 2.247], "birefringence": 0.096, "reflectance_below_the_gap": 0.143, "electronic_polarisability_Å3_per_formula_unit": 14.0, "electronic_permittivity_tensor": [[4.96, 0, 0.17], [0, 5.02, 0], [0.17, 0, 4.71]], "born_charges_e": [{"site": "Zr", "mean": 5.79, "tensor": [[5.28, 0, -1.12], [0, 5.95, 0], [-0.08, 0, 6.16]]}, {"site": "Ti1", "mean": 5.3, "tensor": [[5.34, 0, 0.79], [0, 6.0, 0], [0.62, 0, 4.56]]}, {"site": "Ti2", "mean": 5.53, "tensor": [[6.18, 0, 0.86], [0, 5.5, 0], [0.01, 0, 4.92]]}, {"site": "O1", "mean": -2.72, "tensor": [[-1.89, 0, -0.09], [0, -4.44, 0], [0.16, 0, -1.82]]}, {"site": "O2", "mean": -2.62, "tensor": [[-2.29, 0, -1.29], [0, -2.46, 0], [-1.56, 0, -3.11]]}, {"site": "O3", "mean": -2.73, "tensor": [[-2.12, 0, -1.12], [0, -3.4, 0], [-1.11, 0, -2.65]]}, {"site": "O4", "mean": -2.89, "tensor": [[-2.07, 0, 0.44], [0, -5.02, 0], [0.6, 0, -1.57]]}, {"site": "O5", "mean": -2.87, "tensor": [[-4.53, 0, 1.04], [0, -1.06, 0], [1.13, 0, -3.02]]}, {"site": "O6", "mean": -2.8, "tensor": [[-3.89, 0, 0.48], [0, -1.07, 0], [0.22, 0, -3.46]]}]}, "structure": {"cell": {"a": 9.819, "b": 3.653, "c": 6.625, "beta": 118.86}, "sites": [["Zr", "2a", 0, 0, 0], ["Ti", "2a", 0.1547, 0, 0.6007], ["Ti", "2a", 0.7991, 0, 0.3573], ["O", "2a", 0.2382, 0, 0.3471], ["O", "2a", 0.3344, 0, 0.8723], ["O", "2a", 0.6215, 0, 0.0568], ["O", "2a", 0.6812, 0, 0.5496], ["O", "2a", 0.9464, 0, 0.2632], ["O", "2a", 0.9913, 0, 0.6725]], "relaxed_in": "r²SCAN", "starting_structure": "a calculated one from the Alexandria database"}, "ground_state": {"method": "r²SCAN", "program": "dft", "energy_above_hull_meV_per_atom": 45, "magnetic_order": "none"}, "notes_on_the_results": {"notes": ["The field's first k-mesh was too coarse, so HSE06's response is from a finer one.", "The remaining notes are on the crystal's structure and ground state.", "Another structure of this formula, one from the Materials Project in space group P1, lies 12 meV per atom below the crystal."]}, "run_times": {"this_property": ["HSE06 single point (9 atoms, 24 k-points): 7 s on 16 vCPUs (AMD EPYC).", "HSE06 DFPT permittivity and Born charges with their ground state, 2 runs (9 atoms): 4.2 min (24 k-points) and 5.2 min (108 k-points) on 16 vCPUs (AMD EPYC).", "Together these used 2.5 vCPU-hours."]}}